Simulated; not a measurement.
{"formula": "Fe2Rh3Si", "space_group": "Cmmm", "property": "magnetic ground state among collinear orders", "method": {"name": "r²SCAN", "program": "dft", "known_error": "On metals of V to Ni other than oxides and halides in our tests, it told rightly whether a magnet has a net moment or is an antiferromagnet in 82 of 96, made strong magnets' net moments 14% too large on average, and gave moments to 13 of 22 that have no magnetic order. Its competing phases and elements may have used any of our builds. Put on one zero, their energies agreed within 0.13 meV per atom in nine of ten, but about one magnetic run in fifty ended in another state."}, "notes": ["The moments are spins alone, and a site's is that within a sphere whose radius is about 0.4 of its atom's shortest bond.", "A label such as Fe1 counts that element's sites, in the structure's order.", "Moments that are too large can reverse the polarisation's sign, as they do in iron.", "r²SCAN puts the magnetic metals Cr, Fe and Co too low in energy beside many of their compounds, so one that has been made can seem unstable, most of all where that element is among its competing phases.", "In our tests r²SCAN made most magnetic metals' net moments too large, a few by over half. A weak moment can be several times too large, and even a large one may not be real."], "caution": "Some of these results are doubtful; see the notes after them.", "values": {"magnetic_order": "ferromagnetic", "kind_of_order_is_decided_in_this_method": true, "net_moment_μB_per_formula_unit": 8.17, "magnetisation_T": 1.21, "site_moments_μB": {"Fe1": 3.44, "Fe2": 3.31, "Fe3": 3.36, "Rh1": 0.65, "Rh2": 0.52}, "spin_polarisation_at_fermi_level_percent": -51, "list_of_orders": [{"order": "parallel spins", "energy_meV_per_magnetic_atom": 0}, {"order": "spins opposed in none of the Fe3–Fe3 pairs at 2.85 Å, none of the Fe1–Fe3 pairs at 2.86 Å and half of the Fe1–Fe2 pairs at 3.20 Å", "energy_meV_per_magnetic_atom": 47}, {"order": "spins opposed in none of the Fe3–Fe3 pairs at 2.85 Å, none of the Fe1–Fe3 pairs at 2.86 Å and all of the Fe1–Fe2 pairs at 3.20 Å", "energy_meV_per_magnetic_atom": 66}, {"order": "spins opposed in all of the Fe3–Fe3 pairs at 2.85 Å, all of the Fe1–Fe3 pairs at 2.86 Å and all of the Fe1–Fe2 pairs at 3.20 Å", "energy_meV_per_magnetic_atom": 71}]}, "structure": {"cell": {"a": 4.037, "b": 12.145, "c": 6.406}, "sites": [["Fe", "2a", 0, 0, 0], ["Fe", "2d", 0, 0, 0.5], ["Fe", "4i", 0, 0.3329, 0], ["Rh", "4l", 0, 0.5, 0.2635], ["Rh", "8n", 0, 0.1698, 0.2728], ["Si", "4j", 0, 0.3381, 0.5]], "relaxed_in": "r²SCAN", "starting_structure": "a calculated one from the Alexandria database"}, "ground_state": {"method": "r²SCAN", "program": "dft", "energy_above_hull_meV_per_atom": 35}, "notes_on_the_results": {"notes": ["By their coarse meshes of k-points, the list's energies can be several meV off.", "The polarisation is averaged over about 0.1 eV, and is negative since it favours the minority spin.", "This is the lowest state found from 21 collinear starts. The list's distances and energies, per Fe, are from rougher runs with fewer k-points, on the structure relaxed from parallel spins. With the two compared states relaxed and with the full k-points, the best other state lies 41 meV per Fe higher. The list leaves out further states, from +74 up."]}}